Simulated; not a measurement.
{"film": "amorphous InGaZnO₄ (cooled at 270 K/ps)", "defect": "an oxygen vacancy", "method": "Plane-wave PAW DFT in VASP 6.6.1, with the potentials In_d, Ga_d_GW, Zn, O and H, at 450 eV, in a periodic amorphous cell of about 72 metal atoms, made self-consistent at the one k-point (¼, ¼, ¼). Each run begins with a rough one in PBEsol, which in a charged cell gives a BRMIX warning, as it starts from neutral atoms. Every run is a single point at a structure that r²SCAN relaxed in our DFT code, in a cell that a learned potential had quenched. A defect's structure is a minimum from a search about one site. It needn't be the lowest there, nor its charge the stable one. The cell has one defect for about 100 O, and a uniform background cancels any charge. Its O are matched to the perfect film's by the least movement, which also names any vacant site, and a distance from the defect is from the nearest of that site and its H. r²SCAN and LAK are meta-GGAs, and HSE06 is a screened hybrid. A shift is a core electron's binding energy, as XPS sees it, less its element's mean in the perfect cell. An initial-state shift has no hole, and is that of the depth of r²SCAN's 1s level, for the metals too. A shift with the hole comes from the cost in total energy of taking an electron from one atom's O 1s, In 3d, Ga 2p or Zn 2p shell and out of the cell, while the valence electrons relax, without spin, and the atoms and the other core electrons are held. That cost less the 1s level's depth is set against its mean over eight O, or two atoms of that metal, drawn at random from the perfect cell, and the difference is added to the initial-state shift. A defect's cell is aligned with the perfect one on the levels of the half of the atoms that lie furthest from the defect. The atoms described are any hydroxyl's O, the nearest metal to any H on metal and, where electrons are trapped, the nearby metal or pair of metals whose spheres gain most s electrons in r²SCAN. Beside an H, those must also match the metals that hold the electrons in our DFT code. If that leaves no O or no metal, the most changed one is added, which is that within 4 Å whose 1s level the defect moves most, up or down. In, Ga and Zn count as bonded to O within 2.65, 2.35 and 2.5 Å, and to H within 2.45, 2.2 and 2.25, and H to O within 1.3.", "film's_making": "The film is modelled by 8 cubic, periodic and stoichiometric cells of 168 atoms, with no surface and no hydrogen of their own. A learned potential cooled each from a melt, at 270 K/ps from 1,900 to 700 K, at no pressure. r²SCAN relaxed the cells to zero pressure, though a cube keeps a shear stress of about 1 GPa, and aged them: it put a vacancy (neutral, and +2) or a proton at each O, or a hydride beside each metal atom, relaxed, undid that and relaxed again, and kept any form that was over 0.04 eV lower with no O–O or metal–metal bond. A wider search can still find lower ones. A sputtered or ALD film isn't made so, and its structure may differ.", "known_errors": "An initial-state shift can have the wrong sign beside a defect: in our first 450 or so defects, r²SCAN's hole added 0.4 to 1.0 eV at a hydroxyl, and took 0.3 to 1.0 eV from a metal with trapped electrons, 0.2 ± 0.1 from a hydride's metal and 0.1 ± 0.2 from an O beside a vacancy. Beside a charged defect that was alone, with no free carriers, the shifts would be roughly 0.2 eV higher for each positive charge and lower for each negative one, which can be 100% of them, and that isn't added. The few drawn atoms leave the zero of the shifts with a hole unsure by about 0.04 eV, or 8% of a shift of 0.5 eV. In five defects' cells, a cutoff of 600 eV or four k-points moved r²SCAN's shifts by at most 0.01 eV, or 2% of their mean size. Between gases, such shifts were within about 5% of those of PySCF with all electrons, though each metal had only two or three gases. No larger cell was tried, and no second code has repeated a film.", "lab_check": "Against hydroxyls' measured O 1s shifts in eight crystalline hydroxides and oxyhydroxides, r²SCAN's were 14% (0.16 eV) off on average, mostly too small, which passes our bar of 25%. LAK's and HSE06's were 12% off. In amorphous InGaZnO₄, ZnGa₂O₄ and ZnAl₂O₄, seven separations of O 1s from a metal's line, less the same in that metal's own oxide, were 92% (0.23 eV) off in r²SCAN, which misses that bar, though the sources themselves scatter by 0.1 to 0.3 eV. The shifts of metal–metal bonds in GaSe and InSe had the right sign and were 33% too small, but are too few for a test. No shift at a vacancy or a hydride was checked.", "series": "XPS shifts: oxygen vacancies in amorphous InGaZnO₄ (cooled at 270 K/ps)", "cell": {"name": "cell 1, site 158", "atoms_with_no_defect": "In24 Ga24 Zn24 O96", "side_Å": 13.06, "film's_density_g/cm³": 5.75}, "charge": "+2", "metals_about_the_vacant_site_in_the_perfect_film": "In2Zn", "atoms_within_4_Å_of_the_defect_or_described_below,_by_their_numbers_in_this_cell,_xyz_in_Å": "the vacant site: 0.00 0.00 0.00; Zn 58: -1.48 1.30 -0.37; O 114: -2.09 -0.47 0.15; O 84: 0.09 2.26 0.52; In 12: 1.97 1.46 -0.05; O 97: 2.40 -0.59 -0.13; In 3: -1.24 -1.50 1.67; Zn 67: 1.40 -2.34 -0.55; O 93: -0.23 -2.80 0.33; Zn 50: 0.23 1.73 2.49; O 151: -1.19 1.67 -2.31; O 158: -1.15 0.45 2.92; O 106: 2.20 1.02 2.33; O 105: 2.19 1.81 -2.16; O 121: 0.84 -2.74 -2.43; O 102: -3.02 2.27 0.27; Zn 61: -3.46 -1.31 -0.90; O 136: -2.58 -1.02 -2.63; O 166: -0.01 -2.08 3.22; Zn 56: 3.43 -0.32 1.70; In 4: 0.62 1.54 -3.56; In 7: -1.01 -2.14 -3.17", "about_this_form": ["The film doesn't go back once this defect is undone, so its changes include a lasting rearrangement."], "atoms": [{"line": "O 1s of atom 84", "is": "the most changed O within 4 Å", "neighbours_(and_how_many_O_each_metal_has)": "Ga at 1.96 Å (4 O), Zn at 2.04 Å (4 O), Zn at 2.05 Å (4 O), In at 2.12 Å (5 O)", "from_the_defect_Å": 2.32, "in_the_perfect_film": "Ga at 1.87 Å (4 O), Zn at 1.98 Å (4 O), Zn at 2.07 Å (4 O), In at 2.20 Å (6 O)", "moved_from_there_Å": 0.33, "initial-state_shift_in_r²SCAN_eV": 0.88, "of_which_the_change_from_the_perfect_film_eV": 0.73, "shift_with_the_hole_eV": {"r²SCAN": 0.77, "LAK": 0.76, "HSE06": 0.79}}, {"line": "In 3d of atom 12", "is": "the most changed metal within 4 Å", "neighbours": "O at 2.02, 2.10, 2.12, 2.14 and 2.43 Å; nearest metal Zn at 2.89 Å", "from_the_defect_Å": 2.45, "in_the_perfect_film": "O at 2.09, 2.13, 2.20, 2.20, 2.20 and 2.45 Å; nearest metal Zn at 2.92 Å", "moved_from_there_Å": 0.28, "initial-state_shift_in_r²SCAN_eV": 0.22, "of_which_the_change_from_the_perfect_film_eV": 0.38, "shift_with_the_hole_eV": {"r²SCAN": 0.17, "LAK": 0.16, "HSE06": 0.21}}], "other_atoms_within_4_Å": {"columns": "the atom (and its neighbours), its distance from the defect in Å, its initial-state shift in r²SCAN, and the change in that from the perfect film, in eV", "rows": ["Zn 58 (4 O) 2.00 -0.20 -0.07", "O 114 (InZn2, was In2Zn) 2.15 -0.39 -0.26", "O 97 (InZn3) 2.48 0.32 0.36", "In 3 (5 O) 2.57 -0.11 0.20", "Zn 67 (4 O) 2.78 0.16 0.07", "O 93 (InGaZn) 2.83 -0.16 0.15", "Zn 50 (4 O) 3.05 0.23 0.07", "O 151 (InGaZn2) 3.09 0.29 0.13", "O 158 (InGaZn2) 3.17 0.66 0.07", "O 106 (InGaZn2) 3.36 0.05 0.12", "O 105 (In2GaZn) 3.57 0.44 0.09", "O 121 (InGaZn2) 3.76 0.15 -0.01", "O 102 (GaZn2) 3.78 -0.36 -0.26", "Zn 61 (4 O) 3.81 0.01 -0.03", "O 136 (InGaZn) 3.83 -0.24 -0.41", "O 166 (InGaZn) 3.83 -0.28 0.04", "Zn 56 (4 O) 3.84 0.20 0.13", "In 4 (5 O) 3.93 0.19 0.04", "In 7 (5 O) 3.96 -0.14 -0.31"]}, "initial-state_shifts_in_r²SCAN_of_the_cell's_95_O": {"mean_change_from_the_perfect_film_of_the_12_within_4_Å_eV": 0.06, "greatest_eV": {"here": 0.88, "at_the_same_sites_in_the_perfect_film": 0.82}, "number_over_+0.8_eV": {"here": 2, "at_the_same_sites_in_the_perfect_film": 1}}, "rough_addition_to_the_shifts_beside_the_defect_if_it_were_alone,_with_no_background_or_free_carriers,_as_a_point_charge_in_the_film's_calculated_static_permittivity_eV": 0.42, "mean_seconds_for_one_hole_on_16_vCPUs,_with_the_last_two_starting_from_r²SCAN's_orbitals": {"the start in PBEsol": 280, "r²SCAN": 446, "LAK": 516, "HSE06": 2610}, "run_times": ["r²SCAN ground state, with core levels and field gradients, in VASP, 2 runs (167 to 168 atoms): 439 to 793 s each on 16 vCPUs (AMD EPYC).", "single points with a core hole in r²SCAN, then LAK, then HSE06, in VASP, 2 runs (167 atoms): 3,382 to 4,325 s each on 16 vCPUs (AMD EPYC, Intel Xeon).", "LAK ground state, with core levels and field gradients, in VASP (167 atoms): 978 s on 16 vCPUs (Intel Xeon).", "HSE06 ground state, with core levels and field gradients, in VASP (167 atoms): 2,370 s on 16 vCPUs (Intel Xeon)."]}